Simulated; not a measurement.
{"formula": "HgB12H12", "space_group": "C2/c", "property": "spin–orbit splittings at the band edges", "method": {"name": "r²SCAN with spin–orbit coupling", "program": "dft", "known_error": "In our tests on 11 semiconductors with no atom heavier than tellurium, r²SCAN's split-off energies were typically 5% under the measured ones (in Carrier and Wei, arXiv:cond-mat/0403409), while its gaps are usually too narrow, and its spin splittings have had only one test against measurement (Sakano et al., arXiv:1205.3005)."}, "notes": ["The bands, and so the gap, were made self-consistent with spin–orbit coupling, with no atom moved.", "The crystal has an inversion, which with time reversal keeps every level twofold, so no band's spins are split.", "The remaining notes are on the crystal's structure and ground state.", "The gap in r²SCAN is typically 20 to 30% too narrow, by our tests."], "caution": "The crystal's structure or ground state is in some doubt; see the notes after the results.", "structure": {"cell": {"a": 6.583, "b": 12.75, "c": 11.875, "beta": 99.55}, "sites": [["Hg", "4e", 0, 0.1376, 0.25], ["B", "8f", -0.0005, 0.1594, 0.8935], ["B", "8f", 0.0713, 0.0479, 0.8207], ["B", "8f", 0.073, 0.2727, 0.8213], ["B", "8f", 0.1841, 0.2273, 0.7052], ["B", "8f", 0.1914, 0.0898, 0.7036], ["B", "8f", 0.2355, 0.159, 0.8358], ["H", "8f", -0.0008, 0.1596, -0.0066], ["H", "8f", 0.1021, 0.3412, 0.1035], ["H", "8f", 0.1217, 0.3519, 0.8716], ["H", "8f", 0.1318, 0.0265, 0.3821], ["H", "8f", 0.1775, 0.4598, 0.329], ["H", "8f", 0.1873, 0.2292, 0.3462]], "relaxed_in": "r²SCAN", "starting_structure": "a guess, made by putting other elements into another crystal's structure, and relaxing or resizing it with learned potentials"}, "values": {"r²SCAN_gap_without_the_coupling_eV": 2.69, "r²SCAN_gap_with_the_coupling_eV": 2.68, "valence_top_at": "Γ", "conduction_bottom_at": "Γ", "valence_spin_splitting_meV": 0, "valence_spin_splitting_coefficient_α_eV_Å": 0, "conduction_spin_splitting_meV": 0, "conduction_spin_splitting_coefficient_α_eV_Å": 0}, "ground_state": {"method": "r²SCAN", "program": "dft", "energy_above_hull_meV_per_atom": 7, "magnetic_order": "none"}, "notes_on_the_results": {"notes": ["Without the coupling, neither edge is a threefold level that lies clear of the other bands, so no split-off energy is given.", "The remaining notes are on the crystal's structure and ground state.", "The crystal's relaxation moved far from the starting structure.", "Another structure of this formula, one built by analogy with a form of CaB₁₂H₁₂, in space group P-1, lies 5 meV per atom below the crystal."]}, "run_times": {"this_property": ["r²SCAN+SOC single point with band energies (50 atoms, 24 k-points, with a search for the band edges over many further k-points): 25 s on 16 vCPUs (AMD EPYC)."]}}